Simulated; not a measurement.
{"formula": "KBr", "space_group": "Fm-3m", "property": "the optical frequencies, with the atoms that move in each", "method": {"name": "lattice dynamics at Γ, starting from the crystal as relaxed in PBEsol", "program": "our DFT code", "run_in": "PBEsol", "as_run": ["Our DFT code calculated the vibrations at Γ by perturbation theory in PBEsol, for the relaxed crystal."], "in_general": "The harmonic frequencies at the zone centre of the primitive cell are calculated in the ground state's own method and magnetic order, for a metal or an insulator. They leave out the longitudinal shift, anharmonicity and the rest of the zone, so they can't show that a crystal is stable. Against 15 or more crystals' measurements, r²SCAN's and HSE06's highest frequency was typically 2 or 3% off, more if soft. Our DFT code gives the force constants, or VASP the forces on displaced atoms, from which our own scripts take them. The scripts impose the crystal's symmetry and the acoustic sum rule, and find the modes."}, "notes": ["Our DFT code calculated the vibrations at Γ by perturbation theory in PBEsol, for the relaxed crystal."], "structure": {"cell": {"a": 6.551}, "sites": [["K", "4a", 0, 0, 0], ["Br", "4b", 0.5, 0.5, 0.5]], "relaxed_in": "PBEsol", "starting_structure": "a measured one from the Crystallography Open Database"}, "values": {"lowest_optical_vibration_at_Γ_in_cm⁻¹": 112, "highest_vibration_at_Γ_without_the_longitudinal_shift_in_cm⁻¹": 112}, "notes_on_the_results": {"notes": ["Optical vibrations at Γ in cm⁻¹: 112 (×3). Its kinetic energy is 67% K and 33% Br. In a polar crystal these are the transverse frequencies.", "Each element's frequency in cm⁻¹, if one of its atoms moved in every primitive cell, all in step, with the other atoms held, as a root mean square over sites and directions: K 91 and Br 64. The root mean square of all the frequencies at Γ, with the three acoustic ones as zero, is 79 cm⁻¹."]}, "run_times": {"this_calculation": ["Our DFT code, PBEsol DFPT Γ-point phonons with their ground state (2 atoms, 5×5×5 k-mesh): 2 s on 4 vCPUs (Intel Xeon)."]}}